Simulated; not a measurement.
{"formula": "Fe2NiCuN", "space_group": "P4/mmm", "property": "plasma frequency and Fermi velocity", "method": {"name": "r²SCAN", "program": "The DFT code and BoltzTraP2 26.3.1", "known_error": "In our tests on 28 metals, its plasma frequencies missed the measured ones by 13% in the median and were mostly too high, most of all in the magnets Fe and FeSn, at 1.7 and 2.6 times the measured."}, "notes": ["BoltzTraP2 interpolated the bands from 588 irreducible k-points. The sums over the Fermi surface are at 300 K, without spin–orbit coupling. The plasma frequency is Drude's, unscreened. All electrons are taken to have one mean free path λ, which isn't calculated. Correlations that make electrons heavier are left out.", "These are the figures of the magnetic order that is given, and can change much with that order.", "The remaining notes are on the crystal's structure and ground state.", "r²SCAN can give a metal moments that are too large, or that the real one lacks, and can choose the wrong order."], "caution": "The crystal's structure or ground state is in some doubt; see the notes after the results.", "values": {"plasma_frequency_eV": 3.47, "rms_fermi_velocity_1e5_m_per_s": 2.75, "resistivity_times_mean_free_path_1e-16_ohm_m2": 13.5, "lowest_plasma_frequency_eV": 3.47, "highest_plasma_frequency_eV": 3.49, "resistivity_times_mean_free_path_along_best_axis_1e-16_ohm_m2": 13.0, "resistivity_times_mean_free_path_along_worst_axis_1e-16_ohm_m2": 14.4, "spin_polarisation_of_current_percent": 16}, "structure": {"cell": {"a": 3.778, "c": 3.75}, "sites": [["Fe", "2e", 0, 0.5, 0.5], ["Ni", "1a", 0, 0, 0], ["Cu", "1c", 0.5, 0.5, 0], ["N", "1b", 0, 0, 0.5]], "relaxed_in": "r²SCAN", "starting_structure": "a calculated one from the Alexandria database"}, "ground_state": {"method": "r²SCAN", "program": "dft", "energy_above_hull_meV_per_atom": 76, "magnetic_order": "ferromagnetic", "kind_of_order_is_decided_in_this_method": false}, "notes_on_the_results": {"notes": ["The plasma frequency is 3.47 eV in the ab plane and 3.49 along c, with a root mean square of 3.47.", "The resistivity times λ is 13.0 × 10⁻¹⁶ Ω m² in the ab plane and 14.4 along c, with a harmonic mean of 13.5.", "The mean plasma frequency is 2.65 eV for the majority spin and 2.25 eV for the minority spin, which add in squares. In these sums the two spins have 0.12 and 0.54 states per eV and atom, with root-mean-square velocities of 4.95 and 1.97 × 10⁵ m/s. With one relaxation time, the current's spin polarisation is 16%, in favour of the majority spin.", "The remaining notes are on the crystal's structure and ground state.", "The magnetic order is undecided, since the lowest states are too close to rank with confidence.", "A distortion to a lower symmetry strains the crystal by up to 2.8%, which is averaged out in the structure that is given."]}, "run_times": {"this_property": ["r²SCAN single point with band energies, 3 runs (5 atoms, 1,600 k-points, spin-polarised): from 12 s (bands at 215 k-points) to 17 s (bands at 588 k-points) on 16 vCPUs (AMD EPYC), summing to 44 s.", "BoltzTraP2, band interpolation and Boltzmann transport, 2 runs (5 atoms, 7 bands): 9 s (215 irreducible k-points) and 10 s (588 irreducible k-points) on 4 vCPUs (Intel Xeon).", "Together these used 13 vCPU-minutes."]}}